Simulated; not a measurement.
{"formula": "LaRh4Sn", "space_group": "F-43m", "property": "relaxed structure and formation energy", "method": {"name": "r²SCAN", "program": "dft", "known_error": "On alloys and other crystals with few anions or none in our tests, it missed measured formation enthalpies by 0.05 eV per atom and volumes by 1.5% on average. Its competing phases and elements may have used any of our builds. Put on one zero, their energies agreed within 0.13 meV per atom in nine of ten, but about one magnetic run in fifty ended in another state."}, "notes": ["A learned potential took the relaxation's first steps, and DFT finished it. No distortion of lower symmetry was looked for, except any that an order of spins or orbitals brings, so the crystal may be unstable against one.", "The values with spin–orbit coupling rest on a further run, with no atom moved. All the others leave it out.", "The hull is built from a list of measured and predicted phases of these elements, in the same method. Most of those were relaxed by a learned potential and then loosely by DFT, which in a few left the potential's cell as it was.", "In our tests the cohesive energies of 22 transition metals missed by 0.4 eV per atom on average, and a compound carries its elements' errors in proportion.", "The states at the Fermi level are averaged over about 0.1 eV.", "The formation energy is relative to double hcp La, fcc Rh and grey Sn.", "Our list of phases has no other structure of this formula, so none was compared.", "r²SCAN puts grey tin, the reference for Sn, about 0.1 eV per atom too far below white tin, the metal (against the real difference in Mehl et al., arXiv:2010.07168). So a metal's formation energy can be about 0.1 eV too high for each Sn atom, as our fit to measured intermetallics also finds, with a wide scatter. That changes its energy above the hull only where elemental Sn is a competing phase."], "values": {"formation_energy_eV_per_atom": -0.428, "energy_above_hull_meV_per_atom": 137, "cohesive_energy_eV_per_atom": 5.25, "band_gap_eV": 0.0, "states_at_fermi_level_per_eV_per_atom": 0.85, "unenhanced_sommerfeld_coefficient_mJ_per_K2_per_mol_of_atoms": 1.99, "density_g_per_cm3": 10.37, "volume_Å3_per_atom": 17.86, "magnetic_order": "none", "formation_energy_with_spin_orbit_eV_per_atom": -0.427, "band_gap_with_spin_orbit_eV": 0.0, "states_at_fermi_level_with_spin_orbit_per_eV_per_atom": 0.87, "dimensions_of_bonding": 3, "is_polar": false, "nearest_neighbours_Å": {"Rh–Rh": 2.63, "Rh–Sn": 3.12, "La–Rh": 3.13}, "neighbours": {"La": "12 Rh at 3.13 Å and 4 Sn at 3.26 Å", "Rh": "6 Rh (3 at 2.63 and 3 at 2.70 Å), 3 Sn at 3.12 Å and 3 La at 3.13 Å [icosahedron]", "Sn": "12 Rh at 3.12 Å and 4 La at 3.26 Å"}, "lowest_mixture_of_other_formulas": [{"formula": "LaRh3Sn2", "space_group": "P6mm", "share_of_atoms": 0.5, "formation_energy_eV_per_atom": -0.762, "structure_is_by_analogy": true}, {"formula": "LaRh3", "space_group": "P6_3/mmc", "share_of_atoms": 0.333, "formation_energy_eV_per_atom": -0.553, "structure_is_from": "the Materials Project"}, {"formula": "Rh", "share_of_atoms": 0.167}], "energy_above_that_mixture_meV_per_atom": 137}, "structure": {"cell": {"a": 7.54}, "sites": [["La", "4a", 0, 0, 0], ["Rh", "16e", 0.6235, 0.6235, 0.6235], ["Sn", "4c", 0.25, 0.25, 0.25]], "relaxed_in": "r²SCAN", "before_relaxation": {"source": "a calculated one from the Alexandria database", "space_group": "F-43m", "cell": {"a": 7.596}, "sites": [["La", "4a", 0, 0, 0], ["Rh", "16e", 0.6238, 0.6238, 0.6238], ["Sn", "4c", 0.25, 0.25, 0.25]]}}, "notes_on_the_results": {"notes": ["No lower state came from starting with parallel or opposed spins."]}, "run_times": {"relaxation_and_ground_state": ["The learned potential PET-MAD, first guess at the structure, which DFT may not use (6 atoms): 15 s on 4 vCPUs (AMD EPYC).", "r²SCAN single point, 16 runs: from 8 s (6 atoms, 7×7×7 k-mesh, light settings) to 61 s (12 atoms, 256 k-points, spin-polarised, light settings) on 4 vCPUs (Intel Xeon), summing to 6.5 min.", "r²SCAN single point, 2 runs (12 atoms, 216 k-points, spin-polarised, light settings): 14 to 15 s each on 16 vCPUs (Intel Xeon).", "r²SCAN relaxation (6 atoms, 7×7×7 k-mesh, 4 steps): 16 s on 4 vCPUs (Intel Xeon).", "r²SCAN single point with band energies (6 atoms, 432 k-points, bands at 83 k-points): 14 s on 4 vCPUs (Intel Xeon).", "r²SCAN single point with density of states (6 atoms, 6×6×6 k-mesh, 12×12×12 k-mesh for the density of states): 16 s on 4 vCPUs (Intel Xeon).", "r²SCAN+SOC single point with density of states (6 atoms, 6×6×6 k-mesh, 12×12×12 k-mesh for the density of states): 7 s on 16 vCPUs (AMD EPYC).", "Together these used 40 vCPU-minutes."]}}